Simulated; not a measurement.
{"formula": "Zr2Pd2AlBi", "space_group": "I-42d", "property": "infrared spectrum", "method": {"name": "r²SCAN, from the harmonic vibrations at Γ and the Born charges", "program": "dft", "known_error": "In our tests of r²SCAN on 200 measured infrared and Raman lines of 41 crystals, half of the frequencies were within 1.6% and nine in ten within 7%, soft ones worst, but no intensity was compared with a measurement."}, "notes": ["By symmetry, the optical modes are 2A1 + 4B1, seen in Raman spectra alone; 4B2 + 10E, seen in both Raman and infrared spectra; and 3A2, seen in neither.", "Only a few kinds of bond are examined in naming a mode's motion, so it may also stretch others.", "The lines are at their harmonic, transverse frequencies. Stability away from Γ wasn't calculated. Intensities are areas, averaged over directions and for a mole of the formula as it's written. A relative one has the largest as 100, and is null where symmetry forbids the line. Brackets give the direction of the field that is absorbed. Only the main shares of the kinetic energy are given.", "The values leave out spin–orbit coupling.", "The remaining notes are on the crystal's structure and ground state.", "In an intermetallic compound, boride, carbide or silicide of a transition metal, the gap in r²SCAN can be too wide as well as too narrow."], "caution": "Some of these results are doubtful; see the notes after them.", "values": {"infrared_active_lines": 14, "strongest_line_cm-1": 200, "its_intensity_km_per_mol": 346, "total_intensity_km_per_mol": 1222, "highest_polar_longitudinal_frequency_cm-1": 277, "lines": [{"frequency_cm-1": 84, "symmetry": "E (⊥ c)", "relative_intensity": 0, "raman_active": true, "kinetic_energy": "Bi 72%"}, {"frequency_cm-1": 84, "symmetry": "B1", "relative_intensity": null, "raman_active": true, "kinetic_energy": "Bi 76%"}, {"frequency_cm-1": 109, "symmetry": "B2 (∥ c)", "relative_intensity": 5, "raman_active": true, "kinetic_energy": "Bi 49%, Pd 42%"}, {"frequency_cm-1": 111, "symmetry": "E (⊥ c)", "relative_intensity": 2, "raman_active": true, "kinetic_energy": "Bi 47%, Pd 33%, Zr 15%"}, {"frequency_cm-1": 118, "symmetry": "E (⊥ c)", "relative_intensity": 3, "raman_active": true, "kinetic_energy": "Zr 50%, Pd 42%"}, {"frequency_cm-1": 128, "symmetry": "E (⊥ c)", "relative_intensity": 0, "raman_active": true, "kinetic_energy": "Pd 57%, Zr 37%", "motion": "stretches Pd–Bi"}, {"frequency_cm-1": 138, "symmetry": "A2", "relative_intensity": null, "raman_active": false, "kinetic_energy": "Pd 82%, Zr 18%"}, {"frequency_cm-1": 138, "symmetry": "A1", "relative_intensity": null, "raman_active": true, "kinetic_energy": "Pd 77%, Zr 23%"}, {"frequency_cm-1": 149, "symmetry": "E (⊥ c)", "relative_intensity": 8, "raman_active": true, "kinetic_energy": "Zr 57%, Pd 28%"}, {"frequency_cm-1": 155, "symmetry": "A2", "relative_intensity": null, "raman_active": false, "kinetic_energy": "Pd 77%, Zr 23%"}, {"frequency_cm-1": 158, "symmetry": "B1", "relative_intensity": null, "raman_active": true, "kinetic_energy": "Pd 47%, Zr 42%"}, {"frequency_cm-1": 162, "symmetry": "B2 (∥ c)", "relative_intensity": 19, "raman_active": true, "kinetic_energy": "Pd 61%, Zr 22%, Bi 17%", "motion": "stretches Pd–Bi"}, {"frequency_cm-1": 170, "symmetry": "B1", "relative_intensity": null, "raman_active": true, "kinetic_energy": "Pd 41%, Zr 34%, Bi 23%", "motion": "stretches Pd–Bi"}, {"frequency_cm-1": 178, "symmetry": "E (⊥ c)", "relative_intensity": 44, "raman_active": true, "kinetic_energy": "Zr 44%, Pd 35%, Bi 19%", "motion": "stretches Pd–Bi"}, {"frequency_cm-1": 186, "symmetry": "A1", "relative_intensity": null, "raman_active": true, "kinetic_energy": "Zr 77%, Pd 23%"}, {"frequency_cm-1": 192, "symmetry": "A2", "relative_intensity": null, "raman_active": false, "kinetic_energy": "Zr 59%, Pd 41%"}, {"frequency_cm-1": 199, "symmetry": "B2 (∥ c)", "relative_intensity": 86, "raman_active": true, "kinetic_energy": "Pd 61%, Zr 35%", "motion": "stretches Pd–Bi"}, {"frequency_cm-1": 200, "symmetry": "E (⊥ c)", "relative_intensity": 100, "raman_active": true, "kinetic_energy": "Zr 70%, Pd 20%"}, {"frequency_cm-1": 212, "symmetry": "E (⊥ c)", "relative_intensity": 41, "raman_active": true, "kinetic_energy": "Zr 56%, Pd 33%", "motion": "stretches Pd–Bi"}, {"frequency_cm-1": 263, "symmetry": "E (⊥ c)", "relative_intensity": 14, "raman_active": true, "kinetic_energy": "Al 87%"}, {"frequency_cm-1": 274, "symmetry": "B2 (∥ c)", "relative_intensity": 4, "raman_active": true, "kinetic_energy": "Al 91%"}, {"frequency_cm-1": 274, "symmetry": "E (⊥ c)", "relative_intensity": 25, "raman_active": true, "kinetic_energy": "Al 80%, Zr 17%"}, {"frequency_cm-1": 291, "symmetry": "B1", "relative_intensity": null, "raman_active": true, "kinetic_energy": "Al 87%"}]}, "structure": {"cell": {"a": 6.343, "c": 12.669}, "sites": [["Zr", "8c", 0, 0, 0.2448], ["Pd", "8d", 0.2329, 0.25, 0.125], ["Al", "4a", 0, 0, 0], ["Bi", "4b", 0, 0, 0.5]], "relaxed_in": "r²SCAN", "starting_structure": "a calculated one from the Open Quantum Materials Database"}, "ground_state": {"method": "r²SCAN", "program": "dft", "energy_above_hull_meV_per_atom": 13, "magnetic_order": "none"}, "notes_on_the_results": {"notes": ["The second strongest line, at 199 cm⁻¹, is 86% as strong as the strongest, so a small error could make them change places.", "The Born charges, as means over directions and each element's atoms, are 2.58 for Zr, −3.37 for Pd, 1.11 for Al and 0.47 for Bi. A line's dipole needn't follow from the mean Born charges, since their principal values run from 2.03 to 3.11 for Zr and from −3.99 to −2.74 for Pd."]}, "run_times": {"this_property": ["r²SCAN DFPT Γ-point phonons, permittivity and Born charges with their ground state (12 atoms, 147 k-points, further k-points of its own for the field's response): 2.5 min on 16 vCPUs (Intel Xeon)."]}}